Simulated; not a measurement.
{"material": "amorphous B₇₈H₁₂Si₁₀ at 2.146 g/cm³", "family": "covalent amorphous films", "design": {"base": "B", "second": "Si", "second_percent": 10, "third": "H", "third_percent": 12, "fourth": null, "fourth_percent": 0, "packing": 93}, "nominal_atomic_percent": {"B": 78.0, "H": 12.0, "Si": 10.0}, "method": "One cell of this glass, which learned potentials quenched from the melt and DFT then relaxed. One cell's values scatter about the glass's. Springs hindered gas molecules from forming while it was hot, and where there is Si they also hinder any O from bonding to C or H. The density is an input. So fast a quench leaves far more dangling bonds than a real film has, and the composition may really crystallise or unmix. VASP then calculated the cells in r²SCAN+rVV10 at one k-point, without spin. A cell counts as relaxed if no force is over 0.15 eV/Å. A learned potential proposes how the ions follow a strain or a field, and directions in which it slides are pinned. That can leave one cell's modulus a fifth too high. The moduli are Voigt's averages, an upper bound. Neighbours are counted within 0.4 Å of the sum of their covalent radii but not across four-membered rings, and their means are over the atoms other than hydrogen. The mean bond length averages each kind of bond's median, and leaves out bonds to hydrogen. The formation energy is from the elements' crystals and molecules, whose runs had their own cutoff and k-meshes, with no correction. The electrons' responses are plain r²SCAN's. The spectrum is of independent electrons on a finer mesh, with the empty bands raised by HSE06's shift. The index is at 633 nm, from ε∞ in a finite field, with that spectrum's dispersion. A defect's absorption can pull a cell's index below √ε∞.", "check_against_measurements": {"summary": "Against measurements on deposited films, at their measured densities, this method's mean error, and its root-mean-square error in a change, were: Young's modulus 15% high and 31% (9 cases, and 4 with no value); index 31% high and 76% (10 cases, and 7 with no value); dielectric constant κ 4% low and 23% (13 cases, and 1 with no value). Over amorphous materials of all sorts, they were 1% high and 2% for 50 bond lengths, and 1% high and 13% for 53 coordination numbers. The index did no better than predicting no change. No formation energy or thermal conductivity was compared.", "properties": {"Young's modulus": {"bar": "missed, with an error in a change of 31%, against a bar of 22% and 143% for predicting no change", "least_change_taken_as_resolved": "37%"}, "dielectric constant κ": {"bar": "missed, with an error in a change of 23%, against a bar of 15% and 40% for predicting no change", "least_change_taken_as_resolved": "27%"}, "mean bond length": {"bar": "missed, with an error in a change of 2.7% among films, against a bar of 2% and 22% for predicting no change", "least_change_taken_as_resolved": "4%"}, "mean coordination number": {"bar": "missed, with an error in a change of 13% (15% among films), against a bar of 10% and 69% for predicting no change", "least_change_taken_as_resolved": "17%"}}, "failed": {"refractive index": "an error in a change of 76%, against a bar of 3.5% and 18% for predicting no change"}}, "atoms_in_the_cell": {"B": 85, "H": 13, "Si": 11}, "density_g_per_cm3": 2.146, "youngs_modulus_gpa": 214.756, "mean_coordination": 5.792, "mean_bond_length_angstrom": 1.851, "formation_energy_ev_per_atom": 0.21, "pressure_gpa": -1.936, "bulk_modulus_gpa": 112.832, "shear_modulus_gpa": 90.784, "hse06_gap_between_levels_at_gamma_ev": 0.419, "failures": ["It gave no response to a field. Its ε∞ was very uneven or far too large, as a level in the gap can make it, and is left out."], "structure_from_the_learned_potential": {"cubic_cell_side_angstrom": 9.865, "positions_angstrom": {"B": [[2.912, 0.464, 8.974], [8.467, 0.22, 7.486], [8.271, 3.879, 7.934], [4.945, 9.466, 5.659], [0.228, 2.63, 9.326], [5.875, 6.815, 5.668], [3.212, 8.879, 0.108], [8.313, 2.676, 9.381], [5.814, 5.234, 6.657], [8.597, 9.313, 3.702], [7.423, 6.42, 9.332], [9.021, 1.052, 9.066], [1.148, 7.874, 1.62], [4.288, 4.182, 2.994], [8.104, 6.999, 7.723], [1.713, 7.846, 9.854], [1.981, 3.452, 5.305], [6.149, 8.59, 6.338], [5.584, 3.21, 3.684], [2.702, 0.085, 7.219], [1.66, 0.007, 3.778], [7.318, 6.027, 6.327], [1.943, 3.988, 7.036], [2.73, 8.441, 8.386], [4.733, 2.196, 6.817], [8.426, 7.66, 3.142], [9.418, 8.804, 2.018], [3.623, 6.86, 7.993], [7.358, 8.133, 9.115], [1.448, 2.596, 8.054], [5.826, 4.432, 2.332], [5.963, 1.561, 3.25], [7.147, 2.866, 0.77], [4.564, 7.883, 6.362], [9.247, 3.719, 6.436], [9.744, 0.622, 6.236], [3.72, 1.746, 1.227], [7.098, 2.895, 2.635], [0.095, 0.345, 3.096], [7.757, 2.878, 6.438], [0.213, 9.466, 4.897], [3.241, 3.321, 1.81], [4.191, 2.165, 3.022], [1.159, 1.228, 9.07], [7.226, 4.438, 1.577], [6.672, 1.462, 1.651], [5.789, 4.007, 0.431], [1.949, 8.561, 4.883], [0.842, 8.348, 8.522], [9.601, 6.919, 2.09], [5.915, 7.42, 9.852], [1.342, 1.054, 7.267], [2.264, 8.152, 3.092], [3.868, 0.822, 6.08], [5.899, 8.884, 8.303], [5.978, 5.299, 9.13], [4.294, 6.156, 6.48], [7.584, 7.707, 6.044], [7.612, 1.771, 7.885], [4.481, 8.063, 8.944], [1.66, 6.889, 4.404], [2.43, 0.599, 0.765], [7.273, 5.313, 7.917], [4.115, 3.185, 0.285], [5.48, 1.966, 0.411], [0.868, 2.587, 6.372], [1.314, 6.541, 2.752], [0.49, 7.698, 5.36], [0.347, 4.028, 7.903], [9.386, 4.107, 9.444], [3.923, 1.275, 7.834], [3.294, 8.995, 5.888], [4.598, 6.335, 9.362], [1.845, 6.84, 8.449], [1.365, 5.473, 7.541], [4.364, 4.56, 1.295], [0.202, 0.021, 8.036], [8.771, 8.048, 4.826], [1.42, 9.559, 2.055], [9.716, 6.591, 3.992], [9.193, 2.284, 5.545], [5.073, 0.869, 1.87], [8.031, 1.208, 6.186], [7.465, 8.718, 7.489], [4.545, 5.298, 7.979]], "H": [[8.107, 2.992, 3.253], [7.313, 7.282, 2.93], [3.718, 4.889, 3.768], [5.751, 6.767, 4.483], [9.316, 2.392, 4.384], [1.354, 3.925, 4.402], [3.121, 3.139, 5.018], [1.824, 5.547, 2.36], [3.474, 8.071, 2.837], [2.066, 3.471, 1.895], [9.721, 1.47, 2.793], [7.437, 0.489, 1.49], [3.983, 5.745, 0.675]], "Si": [[6.954, 0.392, 4.627], [8.907, 5.307, 5.336], [2.571, 5.516, 5.633], [0.172, 7.025, 7.191], [8.421, 9.43, 0.407], [2.944, 1.466, 4.435], [4.826, 8.72, 1.261], [3.583, 3.45, 8.212], [8.696, 5.585, 0.804], [5.838, 1.062, 8.534], [5.946, 3.439, 5.749]]}}, "structure_relaxed_by_dft": {"cubic_cell_side_angstrom": 9.865, "positions_angstrom": {"B": [[2.959, 0.475, 8.969], [8.459, 0.189, 7.507], [8.288, 3.865, 7.918], [4.969, 9.425, 5.66], [0.262, 2.675, 9.328], [5.854, 6.815, 5.681], [3.232, 8.891, 0.136], [8.306, 2.697, 9.397], [5.812, 5.208, 6.691], [8.585, 9.343, 3.768], [7.333, 6.388, 9.336], [9.014, 1.041, 9.094], [1.15, 7.866, 1.531], [4.251, 4.123, 3.04], [8.082, 6.976, 7.728], [1.873, 7.757, 0.002], [2.066, 3.413, 5.339], [6.1, 8.566, 6.46], [5.57, 3.237, 3.74], [2.711, 0.069, 7.212], [1.625, 0.014, 3.738], [7.297, 5.993, 6.307], [1.946, 4.005, 7.058], [2.799, 8.485, 8.409], [4.838, 2.073, 6.81], [8.456, 7.609, 3.15], [9.457, 8.79, 1.958], [3.678, 6.925, 7.918], [7.369, 8.133, 9.183], [1.495, 2.588, 8.072], [5.754, 4.451, 2.333], [5.995, 1.612, 3.285], [7.142, 2.864, 0.801], [4.523, 7.858, 6.317], [9.267, 3.714, 6.384], [9.745, 0.573, 6.265], [3.651, 1.76, 1.28], [7.157, 2.811, 2.641], [0.008, 0.338, 2.976], [7.8, 2.863, 6.447], [0.184, 9.405, 4.926], [3.179, 3.324, 1.843], [4.116, 2.204, 3.038], [1.124, 1.215, 9.103], [7.185, 4.365, 1.644], [6.635, 1.429, 1.673], [5.748, 3.983, 0.426], [1.898, 8.602, 4.835], [0.962, 8.34, 8.341], [9.575, 6.946, 2.053], [5.876, 7.634, 0.022], [1.353, 1.053, 7.294], [2.211, 8.242, 3.007], [3.882, 0.804, 6.04], [5.972, 8.957, 8.439], [5.944, 5.147, 9.002], [4.261, 6.142, 6.431], [7.572, 7.67, 6.093], [7.655, 1.775, 7.91], [4.531, 8.129, 8.816], [1.591, 6.819, 4.341], [2.342, 0.651, 0.71], [7.301, 5.301, 7.902], [4.09, 3.225, 0.336], [5.443, 1.996, 0.449], [0.908, 2.605, 6.387], [1.436, 6.601, 2.648], [0.499, 7.64, 5.32], [0.362, 4.056, 7.894], [9.317, 4.119, 9.406], [3.895, 1.305, 7.839], [3.289, 8.997, 5.795], [4.792, 6.447, 9.183], [1.892, 6.851, 8.401], [1.389, 5.474, 7.514], [4.275, 4.597, 1.352], [0.213, 0.007, 8.046], [8.733, 8.057, 4.828], [1.349, 9.619, 2.008], [9.695, 6.588, 3.97], [9.265, 2.234, 5.567], [5.019, 0.925, 1.922], [8.04, 1.206, 6.201], [7.467, 8.689, 7.518], [4.508, 5.301, 7.956]], "H": [[8.143, 2.897, 3.29], [7.34, 7.233, 2.917], [3.746, 4.908, 3.792], [5.776, 6.77, 4.486], [9.422, 2.311, 4.403], [1.509, 3.946, 4.406], [3.257, 3.233, 5.207], [1.989, 5.643, 2.225], [3.459, 8.142, 2.785], [2.006, 3.513, 1.935], [9.599, 1.456, 2.659], [7.346, 0.414, 1.491], [3.938, 5.71, 0.937]], "Si": [[6.945, 0.402, 4.638], [8.839, 5.255, 5.24], [2.501, 5.525, 5.621], [0.163, 6.977, 7.172], [8.44, 9.417, 0.406], [2.874, 1.514, 4.462], [4.737, 8.802, 1.388], [3.575, 3.406, 8.254], [8.622, 5.561, 0.839], [5.839, 1.097, 8.579], [5.963, 3.416, 5.774]]}}, "run_times": ["melt and quenches on learned NEPs in LAMMPS, and an anneal on PET-MAD-S 1.6, 6 runs (109 atoms): 6,621 to 6,951 s each on 4 vCPUs (AMD EPYC).", "r²SCAN+rVV10 relaxation in VASP, 6 runs (109 atoms): 477 to 826 s each on 16 vCPUs (AMD EPYC, Intel Xeon).", "r²SCAN response to a field in VASP, 4 runs (109 atoms): 401 to 5,090 s each on 16 vCPUs (AMD EPYC, Intel Xeon).", "r²SCAN+rVV10 force constants in VASP, 3 runs (109 atoms): 372 to 527 s each on 16 vCPUs (AMD EPYC, Intel Xeon).", "r²SCAN+rVV10 elastic constants in VASP, 6 runs (109 atoms): 557 to 1,533 s each on 16 vCPUs (AMD EPYC, Intel Xeon).", "HSE06 levels in VASP, 4 runs (109 atoms): 35 to 57 s each on 16 vCPUs (AMD EPYC, Intel Xeon).", "r²SCAN optical spectrum in VASP, 4 runs (109 atoms): 175 to 310 s each on 16 vCPUs (AMD EPYC, Intel Xeon).", "a step, with no result: 2,095 s on 16 vCPUs (Intel Xeon).", "r²SCAN+rVV10 force constants in VASP, with no result: 235 s on 16 vCPUs (Intel Xeon)."]}